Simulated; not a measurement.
{"formula": "Sc3AlO6", "space_group": "R-3", "property": "surface energy and band edges", "of": {"face": "(1 0 -1 1)", "terminations": ["half a plane of Sc, with O at 0.29 Å and O at 0.95 Å beneath it as cut", "half a plane of Sc, with O at 0.32 Å and ScO2 at 1.08 Å beneath it as cut"]}, "method": {"name": "r²SCAN on a slab, with HSE06 for the band edges that are marked so", "program": "dft", "known_error": "In our tests on ten faces, ionisation energies were on average 0.4 eV off in HSE06 and 0.8 in r²SCAN, and up to 1.1 and 1.7 too low (MgO), and seven faces' affinities 0.3 and 0.4 eV off on average, and up to 0.9 and 1.2; the surface energy is untested."}, "notes": ["The band edges are the crystal's own, and leave out the face's states in the gap, which either side may hold.", "The cut leaves half of one plane on each side, and a face that ends in a whole plane can have very different values.", "The cut breaks 13.7 Sc–O (2.05 to 2.18 Å) and 5.5 Al–O (1.90 to 1.93 Å) bonds per nm², for the two new faces together.", "The slab's two sides differ, so its energy and stress are their means, and any pair of numbers is in the order of the terminations.", "The slab is bare and stoichiometric. A learned potential (PET-OMat) chose its cut and starting positions, from which r²SCAN relaxed it, with its middle held. A reconstruction may have been missed.", "The remaining notes are on the crystal's structure and ground state.", "The gap in r²SCAN is typically 20 to 30% too narrow, by our tests."], "caution": "Some of these results are doubtful; see the notes after them.", "structure": {"cell": {"a": 8.681, "c": 10.098}, "sites": [["Sc", "18f", 0.0423, 0.2679, 0.205], ["Al", "3a", 0, 0, 0], ["Al", "3b", 0, 0, 0.5], ["O", "18f", 0.0269, 0.1846, 0.8843], ["O", "18f", 0.0263, 0.202, 0.4011]], "relaxed_in": "r²SCAN", "starting_structure": "a calculated one from the Alexandria database", "slab": {"atoms": 120, "thickness_A": 18.1, "surface_cell": {"a": 8.39, "b": 8.68, "gamma": 90.0}}}, "values": {"mean_surface_energy_J_per_m2": 1.68, "ionisation_energy_eV": [6.02, 6.66], "electron_affinity_eV": [1.04, 1.69], "ionisation_energy_hse06_eV": [6.71, 7.36], "electron_affinity_hse06_eV": [0.42, 1.07], "filled_surface_states_above_valence_top_eV": 0.81, "empty_surface_states_below_conduction_bottom_eV": 0.5, "mean_tensile_surface_stress_averaged_over_directions_N_per_m": 1.7, "outer_atoms_move_out_from_slab_middle_A": [{"Sc": -0.2}, {"Sc": -0.13}]}, "ground_state": {"method": "r²SCAN", "program": "dft", "energy_above_hull_meV_per_atom": 0, "magnetic_order": "none"}, "notes_on_the_results": {"notes": ["Relaxing forms new Sc–O bonds of 2.00 Å in place of severed ones.", "It moves O atoms by up to 1.8 Å, so the values are of a face that has rearranged, and may no longer end as it was cut."]}, "run_times": {"this_property": ["The learned potential PET-OMat, first guess at the structure, which DFT may not use (20 atoms): 10 s on 4 vCPUs (Intel Xeon).", "The learned potential PET-OMat, screening and relaxations of candidate slabs, 5 runs: from 1.9 min (at most 200 atoms, 1 face) to 5.2 min (at most 128 atoms, 13 faces) on 16 vCPUs, summing to 15 min.", "r²SCAN relaxation in a fixed cell, 6 runs (cell with vacuum): from 23 s (60 atoms, 6 k-points, 6 steps) to 65 s (120 atoms, 4 k-points, 9 steps) on 16 vCPUs, summing to 4.1 min.", "r²SCAN single point, 16 runs: from 11 s (60 atoms, 4 k-points, cell with vacuum) to 3.3 min (60 atoms, 81 k-points, cell with vacuum) on 16 vCPUs, summing to 16 min.", "r²SCAN single point, 4 runs: from 8 s (20 atoms, 4×4×4 k-mesh) to 20 s (20 atoms, 104 k-points) on 4 vCPUs, summing to 54 s.", "r²SCAN single point (200 atoms, 35 k-points, cell with vacuum): 10 min on 32 vCPUs (AMD EPYC).", "r²SCAN single point with band energies, 3 runs (cell with vacuum): from 84 s (100 atoms, 12 k-points, bands at 20 k-points) to 2.5 min (180 atoms, 8 k-points, bands at 11 k-points) on 16 vCPUs, summing to 6.2 min.", "r²SCAN single point with band energies, 2 runs (20 atoms, bands at 1 k-point): 6 s (3×3×3 k-mesh) and 6 s (32 k-points) on 4 vCPUs (AMD EPYC).", "HSE06 single point with band energies (20 atoms, 3×3×3 k-mesh, bands at 2 k-points): 17 s on 16 vCPUs (AMD EPYC).", "HSE06 single point (120 atoms, 2 k-points, cell with vacuum): 45 min on 32 vCPUs (AMD EPYC).", "HSE06 single point, 2 runs (4 k-points, cell with vacuum): 8.6 min (60 atoms) and 30 min (80 atoms) on 16 vCPUs (AMD EPYC).", "Together these used 51 vCPU-hours.", "These runs were for 5 cuts of its faces together."]}}